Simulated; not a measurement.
{"formula": "LaPt2SnSb", "space_group": "P4/nmm", "property": "plasma frequency and Fermi velocity", "method": {"name": "r²SCAN", "program": "The DFT code and BoltzTraP2 26.3.1", "known_error": "In our tests on 28 metals, its plasma frequencies missed the measured ones by 13% in the median and were mostly too high, most of all in the magnets Fe and FeSn, at 1.7 and 2.6 times the measured."}, "notes": ["BoltzTraP2 interpolated the bands from 228 irreducible k-points. The sums over the Fermi surface are at 300 K, without spin–orbit coupling. The plasma frequency is Drude's, unscreened. All electrons are taken to have one mean free path λ, which isn't calculated. Correlations that make electrons heavier are left out."], "structure": {"origin_choice": 2, "cell": {"a": 4.599, "c": 10.734}, "sites": [["La", "2c", 0.25, 0.25, 0.2373], ["Pt", "2a", 0.75, 0.25, 0], ["Pt", "2c", 0.25, 0.25, 0.6286], ["Sn", "2b", 0.75, 0.25, 0.5], ["Sb", "2c", 0.25, 0.25, 0.8709]], "relaxed_in": "r²SCAN", "starting_structure": "a calculated one from the Open Quantum Materials Database"}, "values": {"plasma_frequency_eV": 4.56, "rms_fermi_velocity_1e5_m_per_s": 6.76, "resistivity_times_mean_free_path_1e-16_ohm_m2": 17.5, "lowest_plasma_frequency_eV": 3.95, "highest_plasma_frequency_eV": 4.84, "resistivity_times_mean_free_path_along_best_axis_1e-16_ohm_m2": 15.7, "resistivity_times_mean_free_path_along_worst_axis_1e-16_ohm_m2": 22.7}, "ground_state": {"method": "r²SCAN", "program": "dft", "energy_above_hull_meV_per_atom": 33, "magnetic_order": "none"}, "notes_on_the_results": {"notes": ["The plasma frequency is 4.84 eV in the ab plane and 3.95 along c, with a root mean square of 4.56. On their own k-mesh, these sums have 0.40 states per eV and atom at the Fermi level.", "The resistivity times λ is 15.7 × 10⁻¹⁶ Ω m² in the ab plane and 22.7 along c, with a harmonic mean of 17.5."]}, "run_times": {"this_property": ["r²SCAN single point with band energies (10 atoms, 196 k-points, bands at 40 k-points): 17 s on 4 vCPUs (AMD EPYC).", "r²SCAN single point with band energies, 4 runs (10 atoms, 196 k-points): from 11 s (bands at 105 k-points) to 23 s (bands at 320 k-points) on 16 vCPUs (AMD EPYC), summing to 69 s.", "BoltzTraP2, band interpolation and Boltzmann transport, 3 runs (10 atoms): from 5 s (5 bands, 40 irreducible k-points) to 7 s (5 bands, 228 irreducible k-points) on 4 vCPUs (AMD EPYC), summing to 18 s.", "Together these used 21 vCPU-minutes."]}}